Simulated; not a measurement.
{"series": "Competing phases: rutile TiO₂ with n times 2 Er for Ti and 1 O vacancy, in the lowest arrangement found, stress-free", "what_changes": "the share", "about": "These values are gathered from the members' own records, and the series may have further members that aren't given here. A pair of members is compared in the methods that have both. The methods disagree on it if two put it in opposite orders, each by more than any stated margin, and it's otherwise too close to tell if one is within that margin. Signs are counted likewise. A percentage is null where the mean size is within the margin. Agreement between methods doesn't show that they're right.", "quantities": [{"quantity": "the anatase phase's energy over the rutile one's, in meV per formula unit"}, {"quantity": "the brookite phase's energy over the rutile one's, in meV per formula unit"}, {"quantity": "the α-PbO₂-type phase's energy over the rutile one's, in meV per formula unit", "methods_and_checks": [{"for": ["n = 0"], "about": "DFT in VASP at 0 K, in small ordered cells, from structures that the learned potential PET-MAD proposed. Each functional has its own relaxations, but for HSE06, which is on the r²SCAN+rVV10 structures. Of the checks against measurements that bear on such cells, r²SCAN+rVV10 passed none and missed 1, as the members' records say. Every method here puts undoped anatase, brookite and α-PbO₂-type TiO₂ below rutile, though all three are measured to lie above it."}, {"for": ["n = 1 in 16 formula units, Ti₁₄Er₂O₃₁", "n = 1 in 12 formula units, Ti₁₀Er₂O₂₃", "n = 1 in 8 formula units, Ti₆Er₂O₁₅"], "about": "DFT in VASP at 0 K, in small ordered cells, from structures that the learned potential PET-MAD proposed. Each functional has its own relaxations, but for HSE06, which is on the r²SCAN+rVV10 structures. Of the checks against measurements that bear on such cells, r²SCAN+rVV10 passed none and missed 1, as the members' records say. A doped cell is one arrangement in one shape of cell, either of which can decide the sign of a change. Every method here puts undoped anatase, brookite and α-PbO₂-type TiO₂ below rutile, though all three are measured to lie above it."}], "members": [{"member": "n = 0"}, {"member": "n = 1 in 16 formula units, Ti₁₄Er₂O₃₁", "note": "As the cell repeats, its added Er atoms form endless rows of sites under 4.7 Å apart. The α-PbO₂-type cell is partly rebuilt, since its framework has 2 bonds that the ideal phase lacks. "}, {"member": "n = 1 in 12 formula units, Ti₁₀Er₂O₂₃", "note": "As the cell repeats, its added Er atoms form endless sheets of sites under 4.7 Å apart. The rutile cell ends in another form in the LDA than in r²SCAN+rVV10 and PBEsol, so their values are for different structures, in which some distances differ by about 0.7 Å or more, even at one volume. The rutile cell is partly rebuilt, since in the LDA its framework has 1 bond that the ideal phase lacks. The α-PbO₂-type cell is partly rebuilt, since its framework has 2 bonds that the ideal phase lacks. "}, {"member": "n = 1 in 8 formula units, Ti₆Er₂O₁₅", "note": "As the cell repeats, its added Er atoms form endless sheets of sites under 4.7 Å apart. From some starts the learned potential relaxed the α-PbO₂-type cell into another structure, which it put about 96 meV per formula unit lower, so that cell is probably only metastable. The α-PbO₂-type cell is partly rebuilt, since its framework has 4 bonds that the ideal phase lacks. "}], "agreement": {"margin": 1.5, "all methods": {"on_each_member's_sign": {"agree": 4, "disagree": 0}, "on_each_pair's_order": {"agree": 5, "disagree": 1}}}}]}